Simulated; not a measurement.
{"material": "amorphous La₀.₈Nb₀.₂O₁.₇ on GaN", "family": "amorphous insulators on GaN and silicon carbide", "design": {"channel": "GaN", "host": "La", "guest": "Nb", "share": 0.2, "nitrogen": 0}, "what": "one cell of amorphous La₀.₈Nb₀.₂O₁.₇", "formula": "La27Nb7O58", "method": "Quenched from the melt with the learned potential PET-MAD, which also gave the vibrations, and relaxed with its cell in r²SCAN (our DFT code). The gap with vibrations is from one snapshot, so its difference from the gap at rest is noisy. A gap is at Γ. It passes over one filled level for every 20 anions, and up to as many empty ones that are spread over fewer than ten atoms. The optical permittivity is from r²SCAN in VASP.", "check_against_measurements": {"summary": "Barriers for holes were compared with 18 photoemission values from three groups, mostly of simple oxides on GaN. A change of insulator within one group's values was 0.63 eV off, against 1.03 eV for predicting no change, but among the metal oxides alone it was hardly better than predicting no change. Barriers for electrons failed the same check (1.6 eV off, no better than no change), and oxynitrides, the interface's own dipole and the other properties are unchecked.", "properties": {"barrier for holes": {"bar": "missed, with an error in a change of 0.63 eV, where 0.5 was allowed and predicting no change gives 1.03", "least_change_taken_as_resolved": "0.65 eV"}}, "failed": {"barrier for electrons": "an error in a change of 1.63 eV, against a bar of 0.50 and 1.60 for predicting no change"}}, "known_limit": "Against 12 measured cases on GaN and SiC, ten of this method's conduction edges were within about 0.8 eV, as often high as low. MgO's was about 3 eV too low, and that of an oxide of Al and Ti 1.5 eV too high. So a change in the barrier for electrons between insulators was no better than predicting none.", "caveats": ["By our own rule, a cell is partly crystallised if its cations' strongest Bragg peak is over half a perfect crystal's. Glassy ones have 0.15 to 0.4 of it, and some lie between.", "The hybrid's gaps of these glasses can miss those of real films by about 2 eV either way. Silica's is 9.9 eV against a measured 8.9 (Afanas'ev and Stesmans, 2000), and MgO's barriers on GaN are 2.3 eV for holes and 0.1 for electrons, against a measured 1.2 and 2.8 (Supardan and colleagues, 2019)."], "quench_ps": 14.1, "partly_crystallised": false, "density_g_cm3": 5.588, "optical_permittivity_zz": 4.133, "gap_ev": {"r2scan": 4.001, "hse06": 5.024, "dielectric_dependent_pbe0": 5.705, "dielectric_dependent_pbe0_with_vibrations": 5.491}, "cations": {"La": {"anions_around": 6.407, "median_bond_angstrom": 2.453}, "Nb": {"anions_around": 5.286, "median_bond_angstrom": 1.922}}, "largest_force_left_ev_angstrom": 0.027, "structure_from_learned_potential": {"lattice_angstrom": [[11.675, 0.0, 0.0], [0.0, 11.675, 0.0], [0.0, 0.0, 11.675]], "sites_fractional": [["La", 0.0676, 0.8267, 0.4524], ["O", 0.3653, 0.6378, 0.6909], ["Nb", 0.9877, 0.9138, 0.8193], ["La", 0.2539, 0.2187, 0.4167], ["O", 0.9591, 0.9104, 0.2796], ["La", 0.733, 0.7831, 0.5281], ["Nb", 0.5085, 0.2435, 0.2951], ["La", 0.7507, 0.9706, 0.2412], ["O", 0.6813, 0.7197, 0.8675], ["La", 0.2992, 0.9456, 0.2354], ["O", 0.4366, 0.5582, 0.9289], ["O", 0.9527, 0.4644, 0.8507], ["La", 0.2803, 0.2308, 0.0932], ["O", 0.5344, 0.2171, 0.1152], ["O", 0.7679, 0.1829, 0.0132], ["O", 0.254, 0.4646, 0.0819], ["O", 0.8297, 0.3822, 0.41], ["La", 0.7935, 0.3043, 0.2358], ["O", 0.7149, 0.4865, 0.0389], ["O", 0.1286, 0.2903, 0.969], ["La", 0.277, 0.5524, 0.2763], ["O", 0.6966, 0.964, 0.621], ["La", 0.5615, 0.5906, 0.7581], ["O", 0.439, 0.819, 0.3185], ["O", 0.9253, 0.2131, 0.8095], ["Nb", 0.0118, 0.0845, 0.3306], ["Nb", 0.6172, 0.1342, 0.0023], ["O", 0.6815, 0.2149, 0.6021], ["La", 0.0551, 0.8219, 0.1277], ["La", 0.9833, 0.1569, 0.0277], ["O", 0.3983, 0.1114, 0.3026], ["La", 0.31, 0.4716, 0.5869], ["O", 0.0762, 0.5297, 0.2539], ["La", 0.2267, 0.7329, 0.7899], ["O", 0.6014, 0.3066, 0.9071], ["O", 0.3493, 0.6088, 0.4479], ["Nb", 0.303, 0.473, 0.9247], ["La", 0.0907, 0.3244, 0.7669], ["O", 0.9905, 0.9541, 0.9783], ["La", 0.9262, 0.5904, 0.6987], ["O", 0.2202, 0.4121, 0.4149], ["O", 0.3866, 0.3286, 0.9617], ["O", 0.951, 0.6745, 0.0568], ["O", 0.0711, 0.4747, 0.6203], ["O", 0.4815, 0.2637, 0.4534], ["O", 0.6494, 0.1465, 0.3123], ["O", 0.0099, 0.7588, 0.7916], ["O", 0.4993, 0.4193, 0.6579], ["O", 0.6844, 0.7689, 0.1971], ["O", 0.8931, 0.1251, 0.2164], ["La", 0.4024, 0.7748, 0.5362], ["La", 0.7599, 0.6751, 0.035], ["O", 0.6452, 0.9894, 0.0621], ["La", 0.533, 0.4309, 0.0808], ["O", 0.9232, 0.7076, 0.5245], ["O", 0.1772, 0.7845, 0.2908], ["O", 0.3704, 0.0465, 0.0599], ["O", 0.2118, 0.8197, 0.6011], ["O", 0.563, 0.0875, 0.8569], ["O", 0.1732, 0.925, 0.835], ["O", 0.1298, 0.0913, 0.1796], ["La", 0.5726, 0.0619, 0.4985], ["O", 0.6079, 0.3755, 0.2731], ["O", 0.9112, 0.0525, 0.4521], ["O", 0.4067, 0.9886, 0.5711], ["O", 0.153, 0.0206, 0.4059], ["O", 0.2222, 0.2258, 0.6098], ["O", 0.2389, 0.8651, 0.0462], ["O", 0.7404, 0.5153, 0.674], ["O", 0.9155, 0.3435, 0.083], ["O", 0.6536, 0.8972, 0.3926], ["La", 0.2299, 0.0275, 0.6563], ["La", 0.0423, 0.4905, 0.0514], ["O", 0.3782, 0.3356, 0.24], ["O", 0.5751, 0.7594, 0.6514], ["O", 0.4058, 0.8649, 0.8538], ["La", 0.7937, 0.3549, 0.8936], ["O", 0.61, 0.6545, 0.4221], ["La", 0.6205, 0.8963, 0.8009], ["La", 0.6573, 0.3923, 0.5251], ["Nb", 0.3124, 0.9659, 0.9327], ["La", 0.4556, 0.2563, 0.7815], ["O", 0.174, 0.5671, 0.892], ["O", 0.0216, 0.9972, 0.6827], ["O", 0.0511, 0.2383, 0.3659], ["O", 0.4904, 0.6054, 0.2007], ["La", 0.019, 0.443, 0.42], ["O", 0.2861, 0.3943, 0.7802], ["O", 0.3079, 0.1026, 0.8383], ["Nb", 0.5595, 0.7189, 0.2871], ["La", 0.8426, 0.1017, 0.6493], ["O", 0.832, 0.9463, 0.8038]]}, "structure_after_r2scan": {"lattice_angstrom": [[11.823, 0.14, 0.343], [0.14, 11.541, 0.018], [0.343, 0.018, 11.618]], "sites_fractional": [["La", 0.0673, 0.8462, 0.4697], ["O", 0.3695, 0.6328, 0.6784], ["Nb", 0.9921, 0.9092, 0.8303], ["La", 0.2364, 0.2225, 0.4243], ["O", 0.9589, 0.9184, 0.2848], ["La", 0.7345, 0.7656, 0.5164], ["Nb", 0.496, 0.249, 0.3035], ["La", 0.7531, 0.9701, 0.2278], ["O", 0.6989, 0.7027, 0.8509], ["La", 0.3005, 0.9462, 0.24], ["O", 0.4189, 0.5497, 0.913], ["O", 0.8947, 0.5172, 0.8922], ["La", 0.2813, 0.2307, 0.1054], ["O", 0.5319, 0.2232, 0.1202], ["O", 0.7639, 0.1761, 0.027], ["O", 0.2508, 0.4671, 0.0774], ["O", 0.8266, 0.3974, 0.385], ["La", 0.7756, 0.3131, 0.2207], ["O", 0.7064, 0.4677, 0.0675], ["O", 0.1381, 0.2937, 0.9669], ["La", 0.2705, 0.5585, 0.277], ["O", 0.7129, 0.9561, 0.6241], ["La", 0.5596, 0.5955, 0.75], ["O", 0.4521, 0.8312, 0.3139], ["O", 0.935, 0.2165, 0.8182], ["Nb", 0.0106, 0.0914, 0.3262], ["Nb", 0.6157, 0.1326, 0.0061], ["O", 0.6887, 0.214, 0.5991], ["La", 0.0604, 0.8169, 0.143], ["La", 0.9922, 0.1578, 0.0284], ["O", 0.3734, 0.1319, 0.2883], ["La", 0.3438, 0.4644, 0.5698], ["O", 0.0757, 0.5372, 0.2527], ["La", 0.2307, 0.7221, 0.7916], ["O", 0.6059, 0.3095, 0.9057], ["O", 0.3692, 0.6055, 0.4346], ["Nb", 0.2961, 0.4531, 0.9157], ["La", 0.0974, 0.3261, 0.7585], ["O", 0.9881, 0.9506, 0.9899], ["La", 0.9036, 0.6055, 0.7103], ["O", 0.2078, 0.4261, 0.4308], ["O", 0.3861, 0.315, 0.9568], ["O", 0.9536, 0.6785, 0.0747], ["O", 0.0124, 0.4567, 0.6337], ["O", 0.4553, 0.2643, 0.4634], ["O", 0.6315, 0.1463, 0.3127], ["O", 0.0197, 0.7532, 0.7998], ["O", 0.5181, 0.4201, 0.6563], ["O", 0.684, 0.7635, 0.181], ["O", 0.889, 0.1324, 0.2251], ["La", 0.4082, 0.7771, 0.5287], ["La", 0.7762, 0.6514, 0.0214], ["O", 0.6352, 0.9859, 0.0638], ["La", 0.5168, 0.4337, 0.0796], ["O", 0.9296, 0.7143, 0.5285], ["O", 0.1815, 0.7841, 0.3067], ["O", 0.3715, 0.046, 0.0563], ["O", 0.2192, 0.819, 0.6065], ["O", 0.5814, 0.0859, 0.8546], ["O", 0.1797, 0.9194, 0.8465], ["O", 0.1234, 0.0932, 0.1751], ["La", 0.5882, 0.0599, 0.5047], ["O", 0.5918, 0.3812, 0.292], ["O", 0.934, 0.054, 0.469], ["O", 0.4136, 0.9902, 0.5639], ["O", 0.1579, 0.0269, 0.3948], ["O", 0.1931, 0.2141, 0.6162], ["O", 0.2443, 0.861, 0.0568], ["O", 0.7314, 0.5512, 0.6285], ["O", 0.9176, 0.3427, 0.0774], ["O", 0.6725, 0.9048, 0.3902], ["La", 0.2395, 0.0231, 0.6658], ["La", 0.0426, 0.492, 0.0554], ["O", 0.3754, 0.3544, 0.2387], ["O", 0.572, 0.7669, 0.6456], ["O", 0.4159, 0.8499, 0.8605], ["La", 0.7956, 0.3503, 0.9052], ["O", 0.6104, 0.6517, 0.406], ["La", 0.631, 0.8893, 0.8022], ["La", 0.666, 0.3985, 0.5112], ["Nb", 0.3187, 0.9567, 0.9345], ["La", 0.4756, 0.2506, 0.7771], ["O", 0.1627, 0.5398, 0.8715], ["O", 0.0304, 0.9918, 0.692], ["O", 0.0479, 0.2467, 0.3617], ["O", 0.479, 0.612, 0.1856], ["La", 0.0065, 0.455, 0.423], ["O", 0.2989, 0.3772, 0.7637], ["O", 0.3271, 0.0893, 0.8301], ["Nb", 0.5581, 0.714, 0.272], ["La", 0.8495, 0.0951, 0.6569], ["O", 0.8381, 0.9378, 0.8148]]}, "run_times": ["r²SCAN and HSE06 on the channel's crystal in our DFT code (4 atoms): 11 s on 16 vCPUs (Intel Xeon).", "melt, quench and vibrations of the glass with PET-MAD, 6 runs (92 atoms): 1,123 to 1,785 s each on 4 vCPUs (AMD EPYC, Intel Xeon).", "r²SCAN relaxation of the glass in our DFT code, 6 runs (92 atoms): 192 to 1,268 s each on 16 vCPUs (AMD EPYC, Intel Xeon).", "levels of the glass in our DFT code, once with HSE06 and twice with dielectric-dependent PBE0, 6 runs (92 atoms): 231 to 415 s each on 16 vCPUs (AMD EPYC, Intel Xeon).", "melt and quench of the insulator on the channel with PET-MAD, 10 runs (274 atoms): 575 to 4,287 s each on 16 vCPUs (AMD EPYC, Intel Xeon).", "r²SCAN relaxation of the stack in our DFT code, 10 runs (364 atoms): 432 to 1,181 s each on 16 vCPUs (AMD EPYC, Intel Xeon)."]}